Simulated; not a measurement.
{"formula": "LiGaS2", "space_group": "Pna2_1", "property": "electric field gradients and quadrupole couplings", "method": {"name": "r²SCAN", "program": "dft", "known_error": "In our tests on 74 crystals, 83 quadrupole couplings of various elements lay typically 10% from the measured ones, and within 25% four times in five, though small ones can be far off."}, "notes": ["The gradients are for atoms at rest. Vzz is the tensor's principal value of largest size. A coupling is the size of eQVzz/h, for the isotope's tabulated quadrupole moment Q (Stone, IAEA, INDC(NDS)-0833, 2021). A site's number counts its element's sites in the structure's order.", "The remaining notes are on the crystal's structure and ground state.", "The gap in r²SCAN is typically 20 to 30% too narrow, by our tests."], "caution": "Some of these results are doubtful; see the notes after them.", "values": {"sites": {"Li": {"Vzz_1e21_V_per_m2": 0.032, "asymmetry": 0.59, "isotope": "7Li", "quadrupole_coupling_size_MHz": 0.031, "highest_NQR_line_MHz": 0.017}, "Ga": {"Vzz_1e21_V_per_m2": -0.52, "asymmetry": 0.3, "Vzz_axis": "at 58° to its shortest bond (to S)", "isotope": "69Ga", "quadrupole_coupling_size_MHz": 2.16, "highest_NQR_line_MHz": 1.1}, "S1": {"Vzz_1e21_V_per_m2": -10.7, "asymmetry": 0.92, "isotope": "33S", "quadrupole_coupling_size_MHz": 17.9, "highest_NQR_line_MHz": 10.1}, "S2": {"Vzz_1e21_V_per_m2": -10.4, "asymmetry": 0.87, "isotope": "33S", "quadrupole_coupling_size_MHz": 17.5, "highest_NQR_line_MHz": 9.81}}}, "structure": {"cell": {"a": 6.532, "b": 7.87, "c": 6.244}, "sites": [["Li", "4a", 0.0854, 0.1224, 0], ["Ga", "4a", 0.0734, 0.626, 0.0037], ["S", "4a", 0.0663, 0.6163, 0.3699], ["S", "4a", 0.0944, 0.1363, 0.3892]], "relaxed_in": "r²SCAN", "starting_structure": "a measured one from the Crystallography Open Database"}, "ground_state": {"method": "r²SCAN", "program": "dft", "energy_above_hull_meV_per_atom": 0, "magnetic_order": "none"}, "notes_on_the_results": {"notes": ["By Löwdin's projections, Ga's p orbital along the axis of Vzz holds 0.56 electrons, and the two across it 0.55 each on average. These counts move charge from anions to cations, so they compare only between sites with like neighbours, and to about 0.03 electron. In our tests an imbalance of under 0.2 electron followed the gradient poorly.", "Where the asymmetry is near 1, Vzz's sign and axis say little."]}, "run_times": {"this_property": ["r²SCAN single point with electric field gradients (16 atoms, 120 k-points): 16 s on 4 vCPUs (AMD EPYC).", "r²SCAN single point (16 atoms, 120 k-points): 23 s on 4 vCPUs (AMD EPYC).", "Together these used 2.6 vCPU-minutes."]}}